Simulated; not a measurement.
{"formula": "CdTe", "space_group": "F-43m", "property": "point defect", "of": {"defect": "Sb on Te's site"}, "method": {"name": "r²SCAN+rVV10 supercell at one k-point, searched from several starting structures in PBEsol, corrected for its size, and set against HSE06's band edges, with the energies of the states that are stable or nearly so from a larger supercell of 128 atoms", "program": "VASP 6.6.1, with our DFT code for the band edges and the permittivity, and pydefect 0.10.1 for the correction", "known_error": "Twenty-four acceptors' levels were 0.26 eV from measured ones on average, and mostly too deep, and localised holes were up to 0.8 eV too deep; formation energies were 0.5 eV off for Schottky and Frenkel pairs, nearly all in halides, and a like calculation of neutral oxygen vacancies was 0.8 eV off; those tests had no larger supercell, with which 21 acceptors' error fell from 0.22 to 0.16 eV."}, "notes": ["Charges from +1 to −1 were calculated, in a supercell of 54 atoms whose images lie 13.8 Å apart. There, at one mean-value k-point, away from Γ, VASP relaxed nine defect structures with PBEsol, and then, with r²SCAN+rVV10, the best at each charge that the defect held. A relaxation stops, often at its first step in the second functional, once it is predicted to gain under 4 meV more in the first or 8 meV in the second, and that gain is counted. One that runs out of steps may have up to 50 meV left. The size correction (after Kumagai and Oba) uses a static permittivity of 10.5.", "The remaining notes are on the crystal's structure and ground state.", "Without spin–orbit coupling, a narrow gap in r²SCAN+rVV10 of a compound of Sb, Te, Hg or Tl can be too wide as well as too narrow.", "With spin–orbit coupling a gap in r²SCAN+rVV10 is usually too narrow, so it needn't be nearer the real one than the gap without."], "caution": "Some of these results are doubtful; see the notes after them.", "structure": {"cell": {"a": 6.52}, "sites": [["Cd", "4a", 0, 0, 0], ["Te", "4c", 0.25, 0.25, 0.25]], "relaxed_in": "r²SCAN+rVV10", "starting_structure": "a measured one from the Crystallography Open Database"}, "values": {"host_band_gap_eV": 1.57, "stable_charges": [0, -1], "further_charges_may_be_stable": true, "transition_levels": [{"charges": "0/-1", "above_valence_band_eV": 0.52, "below_conduction_band_eV": 1.05, "kind": "hole localised at the defect"}], "formation_energy_with_fermi_level_at_valence_band_top_eV": {"+1": 1.09, "0": 0.91, "-1": 1.43}, "formation_energy_with_fermi_level_in_mid_gap_eV": 0.65, "growth_for_these_energies": {"favours_the_defect": "most", "chemical_potentials_from_elements_at_0_K_eV": {"Sb": -0.16, "Te": -1.03}, "in_equilibrium_with": ["solid CdSb from the Materials Project"]}, "unpaired_electrons": {"0": 1, "-1": 0}}, "measured": ["Measured on CdTe (F-43m): defect level above the valence band 0.29 eV (single crystal, for Sb, acceptor, Sb on Te site, high-temperature Hall effect).", "Measured on CdTe (F-43m): defect level above the valence band 0.262 eV (for Sb, acceptor, probably Te site, conductivity vs temperature).", "Measured on CdTe (F-43m): defect level above the valence band 0.29 eV (single crystal, for Sb, acceptor, Te site, Hall effect and PL).", "Measured on CdTe (F-43m): defect level above the valence band 0.28 eV (for Sb, acceptor, Te site, Hall effect vs temperature)."], "ground_state": {"method": "r²SCAN+rVV10", "program": "our DFT code", "energy_above_hull_meV_per_atom": 0, "magnetic_order": "none"}, "notes_on_the_results": {"notes": ["Aligned by the mean electrostatic potential, HSE06's valence-band top lies 0.22 eV below r²SCAN+rVV10's, and its conduction-band bottom 0.19 eV above r²SCAN+rVV10's, whose gap is 1.17 eV with the supercell's settings. These values leave out spin–orbit coupling, which narrows the ground state's gap by 0.26 eV. Unless it is said below, a deep level stays put while those edges move, so its depth changes by that edge's shift.", "With r²SCAN+rVV10, VASP also relaxed the states that are stable or nearly so in a larger supercell, of 128 atoms whose images lie 18.4 Å apart, and corrected them likewise. That changed their energies by +0.20 eV at +1, +0.07 eV at 0, +0.08 eV at 0 with the hole trapped and −0.01 eV at −1. The results include those changes, while the structures, the relaxation that follows a capture and any other state's energy are the first cell's. Counting from the valence-band top, the first cell alone gave (0/−1) at 0.61 eV.", "At the level (0/−1) the hole is localised on a single Sb (one with 4 Cd neighbours). Its energy is taken from the orbital that it empties, in the distorted cell with that orbital filled, since r²SCAN would spread it out, and moves with the valence-band top from r²SCAN to HSE06. It isn't known whether the defect can turn positive, since no starting structure put a second hole into the first one's distortion.", "At a charge of −1, it has 4 Cd at 2.72 Å, where Te had 4 Cd at 2.82 Å. At a charge of 0 the defect has the localised hole. 28% of its orbital is on one Sb, with 22% in all on two Te and 14% in all on two Cd, up to 4.6 Å away. The Sb's 4 bonds to Cd, of 2.72 Å, lengthen by between 0.01 and 0.10 Å.", "At a charge of +1 it or the atoms near it can rearrange, but the best such structure that was found misses being stable by 0.17 eV where it comes nearest: it has 4 Cd at 2.80 to 3.02 Å and 1 Te at 2.93 Å, where Te had 4 Cd at 2.82 Å, and lies 0.7 Å off the site, and one Te atom has moved 1.2 Å towards the defect's site.", "The following capture's numbers are only for information, and aren't settled, since the carrier is loosely trapped, and in GaN such a one's emission came out 0.8 eV too low. At a charge of 0 the defect can capture an electron from the conduction-band bottom, which frees 1.05 eV. The atoms then move, by 3.7 amu^½ Å in mass-weighted distance, and give 0.18 eV to phonons, so the emission peaks at 0.87 eV. Of that relaxation, 0.07 eV is the correction for the cell's size, mostly for the ions' polarisation beyond it. The motion and its forces are only those within the cell. By the forces that set off that motion, the phonons' mean energy is 16 meV, and so the Huang–Rhys factor is 11. That makes the band 0.13 eV wide at half its height in the cold, and 0.23 eV at 300 K. The two states' parabolas cross 1.0 eV up, which is the classical barrier to capture without light. Any error in HSE06's gap passes into these energies.", "With the Fermi level less than 0.14 eV below the conduction-band bottom its energy is below zero, so it would form until it had pushed the Fermi level back.", "In GaN, two holes that spread as far over their neighbours as this one still came out about 0.2 eV too deep in the larger supercell. Only the nearest neighbours are listed, so longer bonds may be left out."]}, "run_times": {"this_property": ["Our DFT code, r²SCAN single point, 2 runs (2 atoms): 2 s (5×5×5 k-mesh) and 3 s (8×8×8 k-mesh) on 4 vCPUs (Intel Xeon 6975P-C).", "Our DFT code, r²SCAN single point with band energies, 3 runs (2 atoms): from 3 s (7×7×7 k-mesh, bands at 4 k-points) to 5 s (5×5×5 k-mesh, bands at 2 k-points) on 4 vCPUs, summing to 12 s.", "Our DFT code, HSE06 single point (2 atoms, 6×6×6 k-mesh): 4 s on 16 vCPUs (AMD EPYC).", "Our DFT code, r²SCAN DFPT Γ-point phonons, permittivity and Born charges with their ground state (2 atoms, 7×7×7 k-mesh, 10×10×10 k-mesh for the density and further k-points of its own for the field's response): 36 s on 4 vCPUs (AMD EPYC).", "pydefect, finite-size charge corrections, 15 runs: 2 to 3 s each on 4 vCPUs, summing to 31 s.", "Its runs, timed or not, include those on the perfect crystal, and any on an element, but not those behind its hull of competing phases."]}}